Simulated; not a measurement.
{"material": "amorphous SiO₂/largely crystalline HfO₂ with an oxide layer of 75% Ca and 25% V", "family": "dipole layers between amorphous silica and largely crystalline hafnia", "design": {"dopant": "Ca", "codopant": "V", "share": 25}, "added_cations_1e14_per_cm2": {"Ca": 5.44, "V": 1.81}, "method": "Learned potentials made this structure. NEP89 quenched the two films, and PET-MAD relaxed them, and then, with every mass set to 25 u, melted the middle of the stack at 5000 K, held it at 3200 K for 4.5 ps, cooled it to 1400 K in 9 ps and then to 100 K, and relaxed it. r²SCAN at 500 eV (PAW, Γ point, dipole correction) then relaxed it for up to 12 steps, towards 0.12 eV/Å. Atoms tagged 0 stayed where the potentials put them, and those tagged 2 moved as one body. The undoped stacks' and crystalline oxides' values were calculated beforehand in the DFT code, with the same PAW files. A threshold shift is the vacuum step of a blank, which is the same stack with a layer of HfO₂, less this stack's.", "check_against_measurements": "This method missed its check: for six elements, differences between mean shifts were 0.32 V off, where 0.25 was allowed and predicting no change gives 0.44. That supports a large change's direction, and not its size. The other quantities are unchecked. No measured shift was compared for Ca. No measured shift was compared for V.", "limits": "There is no silicon channel, gate metal or fixed charge, and the layer was put at the interface by hand. The potentials have no explicit long-range electrostatics. PET-MAD's energies favour large dipoles more than r²SCAN's do, so it probably exaggerates differences between layers. The slab's free faces can set its gap. The melt's height is fixed by an assumed volume for each oxide, which the added thickness mostly repeats.", "note": "This is one small glass. Its step scatters from glass to glass by 0.6 to 1.2 V, depending on the layer, so only the mean of many is a prediction. A state's shares are as the DFT code divides it among the atoms, and another division would give other shares.", "zero_of_the_shifts": "The blank only adds HfO₂ to HfO₂, which should shift nothing, yet its vacuum step lies 0.26 ± 0.05 V from that of the stack with no layer, for an unknown cause. So the zero of these shifts is unsure by about that much, and those from the blank were mostly more negative than the measured ones.", "threshold_shift_of_all_cells_V": {"mean": -0.585, "standard_error": 0.078, "cells": 127, "mean_from_the_stack_with_no_layer": -0.326}, "r2SCAN": {"vacuum_step_hafnia_less_silica_eV": -1.532, "slab_gap_eV": 1.604, "highest_filled_state_shares": {"O": 0.94, "Si": 0.04, "Hf": 0.0, "Ca": 0.01, "V": 0.01}, "lowest_empty_state_shares": {"O": 0.27, "Si": 0.01, "Hf": 0.01, "Ca": 0.01, "V": 0.71}, "threshold_shift_V": -0.322, "largest_force_left_eV_per_angstrom": 0.102, "dopants": {"Ca": {"effective_coordination_number": 5.16, "oxygen_bond_angstrom": 2.372, "share_of_its_oxygens_on_Si": 0.62, "share_of_its_oxygens_on_Hf": 0.46}, "V": {"effective_coordination_number": 4.64, "oxygen_bond_angstrom": 1.784, "share_of_its_oxygens_on_Si": 0.3, "share_of_its_oxygens_on_Hf": 0.6}}, "Si_O_Si_bridges": 42, "oxygens_on_one_Si": 13, "O_O_bonds": 0}, "structure_from_the_learned_potentials": {"cell_angstrom": [10.5, 10.5, 29.0], "elements": "O O O O O O O O O O Si O O Si O Si O Si Si Si O O Si O Si Si O O O O O O O O O Si Si Si Si O O O O Si Si Si Si O O O O O O Si O Si Si Si O Si Si O O O Si O O O O O O O Hf O O Hf O O O Hf Hf O Hf O Hf Hf Hf Hf O Hf O O Hf O O O Hf Hf Hf O O O O O O O O O O O O Hf Hf O Hf Hf O O O Hf O O Hf O O O O O Hf O O O O O O Hf O O Hf O O O O Hf O O O Ca O Ca O Ca Ca O O O O Ca V O V Ca O", "tags": "0000001010011001100101110011100000010111111100110101001010111010101111111112112222111122112121221122222111122212112212111111212121221221221122221111111111111111111", "positions_angstrom": [[5.554, 1.892, 6.382], [6.562, 4.452, 5.874], [10.26, 9.547, 7.82], [0.335, 1.472, 8.938], [4.855, 10.169, 7.747], [3.696, 0.195, 5.406], [7.872, 3.688, 9.853], [0.95, 10.071, 5.493], [10.157, 1.678, 14.163], [6.982, 8.707, 7.848], [5.445, 3.518, 6.676], [9.859, 7.89, 13.878], [1.011, 1.827, 11.847], [2.313, 3.588, 6.31], [0.058, 5.784, 8.085], [3.505, 7.08, 9.608], [2.734, 5.833, 12.734], [0.138, 5.9, 6.471], [1.889, 1.726, 8.542], [10.322, 2.462, 12.738], [4.656, 7.613, 8.652], [3.012, 8.223, 10.67], [4.145, 6.005, 13.705], [6.91, 1.878, 13.287], [2.177, 0.62, 5.866], [10.296, 10.442, 9.148], [6.607, 3.948, 12.069], [3.061, 3.448, 11.745], [8.063, 6.105, 12.289], [8.821, 9.131, 5.789], [3.919, 3.954, 6.218], [5.776, 3.847, 8.266], [0.394, 7.495, 6.121], [2.238, 0.575, 7.474], [6.264, 9.827, 5.606], [7.027, 0.344, 13.594], [7.304, 8.705, 6.234], [2.607, 1.877, 11.48], [0.917, 6.199, 9.391], [1.482, 8.992, 12.585], [6.863, 1.481, 10.637], [6.39, 5.773, 10.192], [3.777, 5.666, 10.344], [2.718, 4.962, 11.354], [7.601, 5.665, 6.316], [6.919, 4.729, 9.07], [7.376, 10.446, 10.67], [5.72, 10.165, 14.309], [7.612, 5.646, 7.939], [2.232, 6.784, 8.654], [9.173, 5.46, 5.87], [9.021, 2.54, 11.807], [2.057, 3.175, 7.858], [10.387, 9.056, 6.277], [0.93, 9.836, 10.124], [5.102, 0.3, 6.262], [6.654, 5.603, 11.805], [5.566, 8.991, 8.612], [1.269, 5.022, 10.515], [3.121, 0.02, 16.581], [7.53, 2.839, 11.253], [7.103, 7.134, 5.779], [5.388, 6.222, 12.63], [1.957, 2.213, 5.444], [1.442, 8.631, 11.046], [1.336, 4.87, 5.96], [6.144, 9.527, 10.057], [8.812, 10.343, 9.868], [3.416, 1.034, 12.546], [0.457, 7.346, 10.518], [2.791, 1.615, 9.882], [7.566, 10.037, 12.266], [4.83, 2.587, 17.878], [6.879, 9.311, 17.15], [2.754, 6.708, 17.862], [1.272, 7.044, 22.062], [6.601, 6.799, 17.93], [8.294, 6.77, 19.923], [8.272, 5.679, 23.537], [10.022, 4.38, 23.166], [4.774, 1.795, 22.065], [4.774, 5.676, 23.534], [10.045, 5.355, 19.452], [8.214, 1.522, 19.878], [1.303, 2.811, 18.193], [8.312, 7.958, 18.13], [6.52, 9.628, 23.164], [6.525, 4.383, 23.164], [10.113, 4.0, 17.743], [6.438, 0.104, 19.515], [6.52, 8.156, 21.772], [10.006, 6.71, 17.987], [1.271, 1.794, 22.066], [1.232, 6.775, 19.938], [1.271, 8.484, 23.587], [8.27, 0.426, 23.541], [1.145, 8.02, 18.166], [9.963, 0.132, 19.445], [10.02, 9.63, 23.165], [3.023, 2.905, 21.78], [10.022, 2.906, 21.778], [8.269, 8.485, 23.584], [4.775, 3.236, 23.591], [2.446, 0.217, 15.168], [1.378, 1.502, 19.866], [4.758, 6.233, 19.904], [5.0, 2.221, 15.942], [4.768, 0.426, 23.536], [10.022, 8.155, 21.774], [3.022, 8.157, 21.774], [0.158, 3.931, 13.349], [8.271, 7.044, 22.059], [2.908, 5.522, 19.423], [9.963, 9.272, 17.983], [4.771, 7.044, 22.06], [3.023, 4.38, 23.167], [4.662, 10.034, 16.487], [1.273, 5.675, 23.535], [8.469, 7.68, 16.095], [6.622, 5.528, 19.425], [1.457, 2.99, 16.14], [2.623, 9.364, 17.606], [10.188, 3.527, 15.412], [1.282, 9.448, 19.73], [8.273, 3.237, 23.591], [8.079, 9.469, 19.571], [10.019, 5.627, 21.579], [1.238, 4.241, 19.656], [8.272, 1.793, 22.066], [4.798, 1.603, 19.799], [1.271, 3.233, 23.594], [3.014, 0.378, 21.58], [3.313, 3.829, 18.306], [3.022, 5.629, 21.58], [10.018, 0.377, 21.581], [2.998, 0.005, 19.522], [4.771, 8.484, 23.588], [6.519, 0.378, 21.58], [8.345, 2.822, 18.11], [4.768, 9.518, 19.468], [1.269, 0.425, 23.539], [6.524, 5.628, 21.577], [6.525, 2.906, 21.777], [3.02, 9.631, 23.165], [4.38, 4.6, 14.463], [4.032, 7.332, 14.614], [0.795, 8.129, 16.046], [6.446, 3.551, 14.605], [6.65, 1.232, 17.709], [0.376, 9.952, 14.356], [8.347, 4.253, 19.566], [3.203, 2.588, 14.496], [3.678, 9.417, 13.422], [3.007, 1.251, 17.715], [6.296, 3.87, 18.236], [10.149, 5.53, 15.214], [7.82, 0.233, 15.122], [4.608, 7.64, 16.884], [9.945, 7.242, 15.409], [10.047, 1.546, 18.01], [6.406, 0.068, 16.176], [10.166, 6.048, 12.561], [8.297, 3.165, 16.079]]}, "structure_after_r2SCAN": {"cell_angstrom": [10.5, 10.5, 29.0], "elements": "O O O O O O O O O O Si O O Si O Si O Si Si Si O O Si O Si Si O O O O O O O O O Si Si Si Si O O O O Si Si Si Si O O O O O O Si O Si Si Si O Si Si O O O Si O O O O O O O Hf O O Hf O O O Hf Hf O Hf O Hf Hf Hf Hf O Hf O O Hf O O O Hf Hf Hf O O O O O O O O O O O O Hf Hf O Hf Hf O O O Hf O O Hf O O O O O Hf O O O O O O Hf O O Hf O O O O Hf O O O Ca O Ca O Ca Ca O O O O Ca V O V Ca O", "tags": "0000001010011001100101110011100000010111111100110101001010111010101111111112112222111122112121221122222111122212112212111111212121221221221122221111111111111111111", "positions_angstrom": [[5.554, 1.892, 6.382], [6.562, 4.452, 5.874], [10.26, 9.547, 7.82], [0.335, 1.472, 8.938], [4.855, 10.169, 7.747], [3.696, 0.195, 5.406], [7.817, 3.685, 9.882], [0.95, 10.071, 5.493], [9.959, 1.621, 13.969], [6.982, 8.707, 7.848], [5.445, 3.518, 6.676], [9.678, 7.781, 13.469], [1.012, 1.646, 11.774], [2.313, 3.588, 6.31], [0.058, 5.784, 8.085], [3.52, 7.03, 9.592], [2.657, 5.765, 12.672], [0.138, 5.9, 6.471], [1.889, 1.726, 8.542], [10.314, 2.382, 12.571], [4.656, 7.613, 8.652], [2.998, 8.156, 10.66], [4.036, 5.944, 13.652], [7.063, 1.911, 12.981], [2.177, 0.62, 5.866], [10.296, 10.442, 9.148], [6.324, 3.838, 11.908], [2.979, 3.379, 11.721], [7.924, 5.769, 12.426], [8.821, 9.131, 5.789], [3.919, 3.954, 6.218], [5.776, 3.847, 8.266], [0.394, 7.495, 6.121], [2.238, 0.575, 7.474], [6.264, 9.827, 5.606], [7.056, 0.377, 13.391], [7.304, 8.705, 6.234], [2.61, 1.792, 11.411], [0.939, 6.172, 9.353], [1.445, 8.933, 12.531], [6.853, 1.422, 10.5], [6.389, 5.813, 10.172], [3.762, 5.593, 10.307], [2.682, 4.896, 11.301], [7.601, 5.665, 6.316], [6.919, 4.729, 9.07], [7.389, 10.41, 10.579], [5.657, 10.252, 13.943], [7.612, 5.646, 7.939], [2.256, 6.747, 8.624], [9.173, 5.46, 5.87], [9.05, 2.612, 11.631], [2.057, 3.175, 7.858], [10.387, 9.056, 6.277], [0.936, 9.799, 10.094], [5.102, 0.3, 6.262], [6.521, 5.485, 11.77], [5.566, 8.991, 8.612], [1.25, 4.965, 10.45], [2.876, -0.08, 16.2], [7.441, 2.752, 11.269], [7.103, 7.134, 5.779], [5.28, 6.153, 12.586], [1.957, 2.213, 5.444], [1.422, 8.573, 11.0], [1.336, 4.87, 5.96], [6.138, 9.474, 10.064], [8.816, 10.313, 9.807], [3.464, 0.983, 12.452], [0.446, 7.299, 10.469], [2.838, 1.578, 9.829], [7.684, 10.013, 12.163], [4.663, 2.449, 17.6], [6.549, 9.392, 16.962], [2.522, 6.584, 17.472], [1.067, 6.853, 21.652], [6.429, 6.695, 17.513], [8.099, 6.64, 19.51], [8.067, 5.488, 23.128], [9.817, 4.188, 22.756], [4.569, 1.604, 21.655], [4.569, 5.485, 23.124], [9.826, 5.249, 19.034], [8.04, 1.36, 19.5], [1.125, 2.698, 17.867], [8.085, 7.898, 17.707], [6.315, 9.437, 22.754], [6.32, 4.192, 22.755], [9.94, 3.896, 17.378], [6.272, -0.091, 19.076], [6.316, 7.965, 21.362], [9.749, 6.611, 17.546], [1.066, 1.603, 21.656], [0.995, 6.631, 19.521], [1.066, 8.293, 23.177], [8.065, 0.235, 23.131], [0.915, 7.878, 17.742], [9.776, -0.003, 19.046], [9.815, 9.439, 22.755], [2.818, 2.714, 21.37], [9.817, 2.715, 21.368], [8.064, 8.294, 23.174], [4.57, 3.045, 23.181], [2.146, 0.23, 14.848], [1.189, 1.332, 19.473], [4.553, 6.144, 19.486], [5.008, 1.885, 15.643], [4.564, 0.235, 23.126], [9.817, 7.964, 21.365], [2.817, 7.966, 21.364], [0.322, 3.793, 13.195], [8.066, 6.853, 21.649], [2.699, 5.401, 19.022], [9.76, 9.188, 17.558], [4.566, 6.853, 21.65], [2.818, 4.188, 22.757], [4.379, 9.874, 15.939], [1.068, 5.484, 23.125], [8.223, 7.765, 15.666], [6.424, 5.433, 19.017], [1.33, 2.946, 15.858], [2.383, 9.255, 17.204], [10.026, 3.461, 15.176], [1.074, 9.279, 19.333], [8.068, 3.046, 23.181], [7.927, 9.313, 19.238], [9.814, 5.436, 21.169], [1.032, 4.12, 19.296], [8.067, 1.602, 21.656], [4.608, 1.44, 19.421], [1.066, 3.042, 23.184], [2.81, 0.187, 21.17], [3.142, 3.693, 17.988], [2.817, 5.438, 21.17], [9.813, 0.186, 21.171], [2.782, -0.17, 19.126], [4.567, 8.293, 23.178], [6.314, 0.187, 21.17], [8.142, 2.688, 17.766], [4.547, 9.357, 19.0], [1.064, 0.234, 23.129], [6.319, 5.437, 21.167], [6.32, 2.715, 21.367], [2.816, 9.44, 22.755], [4.264, 4.531, 14.417], [3.919, 7.285, 14.517], [0.563, 7.998, 15.64], [6.343, 3.551, 14.361], [6.482, 1.215, 17.452], [0.16, 9.883, 14.094], [8.133, 4.129, 19.179], [2.99, 2.591, 14.25], [3.604, 9.351, 13.306], [2.86, 1.131, 17.348], [6.056, 3.808, 17.847], [9.825, 5.444, 14.834], [7.65, 0.29, 14.968], [4.443, 7.653, 16.742], [9.672, 7.172, 15.008], [9.863, 1.451, 17.634], [6.08, 0.142, 15.829], [10.048, 5.803, 12.344], [8.101, 3.104, 15.774]]}, "run_times": ["melt and quench of 2 cells with the learned potential PET-MAD, 64 runs (163 atoms): 2,409 to 5,309 s each on 4 vCPUs (AMD EPYC, Intel Xeon).", "r²SCAN relaxation, 127 runs (163 atoms): 123 to 1,104 s each on 16 vCPUs (AMD EPYC, Intel Xeon).", "HSE06 single point, 4 runs (163 atoms): 705 to 958 s each on 16 vCPUs (AMD EPYC, Intel Xeon)."]}